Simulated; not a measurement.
{"material": "amorphous SiO₂/largely crystalline HfO₂ with an oxide layer of 75% Yb and 25% Mg", "family": "dipole layers between amorphous silica and largely crystalline hafnia", "design": {"dopant": "Mg", "codopant": "Yb", "share": 75}, "added_cations_1e14_per_cm2": {"Mg": 1.81, "Yb": 5.44}, "method": "Learned potentials made this structure. NEP89 quenched the two films, and PET-MAD relaxed them, and then, with every mass set to 25 u, melted the middle of the stack at 5000 K, held it at 3200 K for 4.5 ps, cooled it to 1400 K in 9 ps and then to 100 K, and relaxed it. r²SCAN in VASP at 420 eV (PAW, Γ point, dipole correction) then relaxed it for up to 12 steps, towards 0.12 eV/Å. Atoms tagged 0 stayed where the potentials put them, and those tagged 2 moved as one body. A threshold shift is the vacuum step of a blank, which is the same stack with a layer of HfO₂, less this stack's. The learned potential is poor for open 4f shells, so it melted Lu in place of Yb, and only the DFT relaxation tells the two apart. There Yb is trivalent, with its 4f electrons held in the core, so their levels are left out of the gap. Our DFT code has no PAW file of Eu, Gd or Yb with 4f in the core, so VASP calculated these cells. The undoped ones are our DFT code's.", "check_against_measurements": "This method missed its check: for six elements, differences between mean shifts were 0.32 V off, where 0.25 was allowed and predicting no change gives 0.44. That supports a large change's direction, and not its size. The other quantities are unchecked. No measured shift was compared for Yb.", "limits": "There is no silicon channel, gate metal or fixed charge, and the layer was put at the interface by hand. The potentials have no explicit long-range electrostatics. PET-MAD's energies favour large dipoles more than r²SCAN's do, so it probably exaggerates differences between layers. The slab's free faces can set its gap. The melt's height is fixed by an assumed volume for each oxide, which the added thickness mostly repeats.", "note": "This is one small glass. Its step scatters from glass to glass by 0.6 to 1.2 V, depending on the layer, so only the mean of many is a prediction. A state's shares are of its weight inside VASP's PAW spheres, and another division would give other shares.", "zero_of_the_shifts": "The blank only adds HfO₂ to HfO₂, which should shift nothing, yet its vacuum step lies 0.26 ± 0.05 V from that of the stack with no layer, for an unknown cause. So the zero of these shifts is unsure by about that much, and those from the blank were mostly more negative than the measured ones.", "threshold_shift_of_all_cells_V": {"mean": -0.277, "standard_error": 0.067, "cells": 126, "mean_from_the_stack_with_no_layer": -0.003}, "r2SCAN": {"vacuum_step_hafnia_less_silica_eV": -1.372, "slab_gap_eV": 4.481, "highest_filled_state_shares": {"Si": 0.0, "O": 0.89, "Hf": 0.06, "Mg": 0.01, "Yb": 0.04}, "lowest_empty_state_shares": {"Si": 0.0, "O": 0.14, "Hf": 0.86, "Mg": 0.0, "Yb": 0.0}, "threshold_shift_V": -0.411, "largest_force_left_eV_per_angstrom": 0.122, "dopants": {"Mg": {"effective_coordination_number": 4.58, "oxygen_bond_angstrom": 2.017, "share_of_its_oxygens_on_Si": 0.0, "share_of_its_oxygens_on_Hf": 1.0}, "Yb": {"effective_coordination_number": 5.73, "oxygen_bond_angstrom": 2.241, "share_of_its_oxygens_on_Si": 0.42, "share_of_its_oxygens_on_Hf": 0.69}}, "Si_O_Si_bridges": 40, "oxygens_on_one_Si": 16, "O_O_bonds": 0}, "structure_from_the_learned_potentials": {"cell_angstrom": [10.5, 10.5, 29.0], "elements": "Si Si Si O O Si O Si O O O O O Si O Si O Si O O O Si O O Si O O O O O Si Si Si O Si Si O Si O O O O Si O Si O O O O O Si Si O O O Si Si O O O Si O O Si O O O O O O O O O O Hf O Hf Hf Hf O O Hf O O O O O O Hf Hf O Hf Hf O O Hf Hf O O Hf Hf Hf O O O Hf O Hf O Hf Hf O O O O O Hf O O Hf O O O O O O O O O O Hf O O O O O Hf O O Hf O O O Hf Mg Yb O Mg O Yb O Yb O Yb Yb Yb O O O O O O O", "tags": "0111111110000101010111011111001000110011111001111100000000010000100101112111222211211221122121221212212121112212111211221111212112112221212222211111111111111111111", "positions_angstrom": [[6.223, 4.49, 6.78], [6.297, 4.637, 9.823], [8.261, 2.542, 10.879], [2.207, 5.612, 14.474], [9.106, 9.202, 13.999], [1.071, 5.852, 11.139], [0.806, 4.958, 9.802], [7.988, 8.473, 14.824], [6.997, 6.087, 10.261], [4.187, 0.811, 6.13], [7.568, 8.087, 6.232], [6.368, 3.982, 8.308], [7.666, 4.291, 6.032], [4.261, 5.921, 11.353], [9.73, 7.758, 7.713], [4.78, 1.063, 12.327], [4.166, 2.169, 8.324], [7.246, 2.364, 13.547], [9.373, 4.705, 7.967], [8.554, 2.478, 12.518], [4.421, 10.04, 12.934], [2.881, 9.36, 13.0], [4.89, 8.663, 6.585], [8.541, 7.094, 15.599], [9.906, 7.235, 16.535], [4.74, 4.819, 10.224], [4.821, 5.569, 12.789], [6.712, 9.103, 10.758], [3.679, 10.112, 8.423], [10.27, 10.38, 7.44], [7.274, 10.257, 9.692], [9.988, 9.17, 8.454], [6.169, 7.696, 7.04], [6.127, 0.39, 8.605], [6.28, 7.595, 10.22], [0.992, 4.647, 13.932], [9.416, 6.224, 5.683], [9.2, 7.764, 6.178], [9.533, 3.113, 10.107], [0.455, 5.15, 12.47], [3.356, 8.262, 14.126], [0.079, 9.996, 11.48], [0.972, 8.886, 10.755], [8.571, 9.499, 9.131], [10.389, 3.931, 8.979], [4.818, 7.378, 10.855], [7.857, 1.05, 10.464], [6.985, 3.515, 10.765], [0.454, 7.34, 10.976], [10.054, 3.32, 17.733], [9.216, 4.729, 6.337], [3.746, 9.859, 6.803], [6.428, 7.874, 8.664], [5.076, 3.48, 6.175], [2.205, 9.547, 6.263], [0.645, 10.102, 6.107], [0.906, 2.618, 6.438], [0.977, 9.071, 9.074], [0.717, 1.18, 5.635], [3.894, 2.064, 13.173], [3.995, 2.358, 6.704], [5.842, 6.102, 6.742], [2.51, 2.918, 6.312], [4.596, 0.791, 9.086], [4.558, 0.972, 10.711], [0.59, 2.769, 8.057], [10.373, 3.712, 5.761], [2.446, 8.933, 11.514], [10.183, 8.895, 5.412], [7.94, 1.766, 14.893], [6.329, 1.217, 12.814], [2.658, 5.941, 11.321], [9.668, 4.501, 21.766], [3.912, 8.563, 19.389], [5.22, 9.164, 14.882], [1.845, 3.274, 13.845], [0.919, 0.366, 22.059], [6.168, 8.274, 23.156], [2.664, 3.028, 23.158], [6.168, 9.748, 21.767], [0.731, 7.238, 15.694], [9.671, 2.062, 19.441], [6.167, 1.776, 21.573], [9.671, 0.654, 17.899], [5.623, 3.364, 18.205], [4.416, 1.731, 23.531], [0.918, 1.736, 23.531], [4.422, 0.962, 19.646], [6.374, 1.919, 19.451], [9.667, 3.03, 23.158], [2.669, 9.751, 21.772], [9.605, 7.126, 19.533], [6.164, 3.026, 23.158], [9.716, 8.715, 17.25], [0.918, 6.984, 23.532], [9.671, 8.279, 23.16], [4.336, 4.86, 17.814], [2.668, 1.778, 21.573], [8.137, 8.445, 19.337], [4.417, 0.364, 22.058], [4.415, 5.613, 22.052], [7.913, 9.927, 17.95], [6.171, 7.024, 21.569], [3.96, 3.01, 15.912], [7.913, 1.731, 23.529], [9.462, 2.917, 15.911], [2.863, 3.627, 18.45], [0.821, 9.917, 18.114], [7.918, 6.981, 23.525], [0.917, 5.618, 22.055], [2.741, 7.096, 15.839], [0.914, 4.178, 23.585], [0.934, 0.518, 19.875], [4.491, 5.585, 15.805], [2.561, 6.117, 17.668], [4.416, 4.172, 23.579], [2.514, 1.958, 19.455], [0.892, 5.868, 19.943], [9.674, 1.78, 21.575], [2.668, 8.277, 23.158], [6.638, 7.785, 14.174], [7.654, 4.019, 16.389], [10.205, 4.435, 14.899], [7.934, 0.574, 19.909], [7.916, 4.174, 23.581], [7.995, 5.9, 19.92], [9.67, 9.751, 21.771], [0.27, 1.524, 15.201], [6.296, 3.565, 14.112], [6.167, 4.498, 21.766], [2.542, 7.152, 19.463], [7.979, 3.155, 19.545], [4.419, 6.979, 23.525], [2.666, 7.028, 21.571], [9.678, 7.03, 21.572], [2.306, 8.832, 17.152], [7.916, 5.613, 22.054], [0.846, 3.046, 19.888], [2.664, 4.5, 21.77], [7.917, 0.363, 22.058], [4.42, 9.421, 23.583], [7.916, 9.423, 23.584], [0.92, 9.426, 23.588], [4.101, 9.812, 17.804], [1.002, 4.496, 18.51], [10.216, 0.31, 13.393], [6.269, 6.013, 17.687], [7.74, 4.685, 18.316], [4.636, 0.318, 15.874], [5.976, 2.362, 16.182], [1.861, 10.391, 13.711], [6.636, 5.736, 15.535], [4.315, 5.875, 19.714], [6.125, 7.429, 19.371], [3.927, 4.166, 14.059], [2.504, 1.596, 15.078], [2.426, 0.773, 17.744], [6.89, 1.175, 17.648], [7.229, 9.47, 15.884], [0.837, 8.376, 19.415], [4.559, 8.184, 16.404], [6.013, 9.331, 18.298], [9.766, 6.124, 17.72]]}, "structure_after_r2SCAN": {"cell_angstrom": [10.5, 10.5, 29.0], "elements": "Si Si Si O O Si O Si O O O O O Si O Si O Si O O O Si O O Si O O O O O Si Si Si O Si Si O Si O O O O Si O Si O O O O O Si Si O O O Si Si O O O Si O O Si O O O O O O O O O O Hf O Hf Hf Hf O O Hf O O O O O O Hf Hf O Hf Hf O O Hf Hf O O Hf Hf Hf O O O Hf O Hf O Hf Hf O O O O O Hf O O Hf O O O O O O O O O O Hf O O O O O Hf O O Hf O O O Hf Mg Yb O Mg O Yb O Yb O Yb Yb Yb O O O O O O O", "tags": "0111111110000101010111011111001000110011111001111100000000010000100101112111222211211221122121221212212121112212111211221111212112112221212222211111111111111111111", "positions_angstrom": [[6.223, 4.49, 6.78], [6.283, 4.644, 9.81], [8.246, 2.552, 10.839], [2.083, 5.299, 14.292], [8.94, 8.942, 13.764], [1.055, 5.791, 11.094], [0.862, 4.955, 9.716], [7.834, 8.15, 14.548], [6.991, 6.084, 10.258], [4.187, 0.811, 6.13], [7.568, 8.087, 6.232], [6.368, 3.982, 8.308], [7.666, 4.291, 6.032], [4.241, 5.872, 11.337], [9.73, 7.758, 7.713], [4.71, 0.855, 12.293], [4.166, 2.169, 8.324], [7.158, 2.171, 13.411], [9.373, 4.705, 7.967], [8.493, 2.432, 12.473], [4.354, 9.827, 12.858], [2.804, 9.175, 12.928], [4.89, 8.663, 6.585], [8.399, 6.753, 15.278], [9.797, 6.92, 16.178], [4.713, 4.836, 10.147], [4.786, 5.372, 12.738], [6.699, 9.109, 10.749], [3.679, 10.112, 8.423], [10.27, 10.38, 7.44], [7.272, 10.253, 9.678], [9.988, 9.17, 8.454], [6.169, 7.696, 7.04], [6.127, 0.39, 8.605], [6.268, 7.592, 10.227], [0.854, 4.361, 13.759], [9.416, 6.224, 5.683], [9.2, 7.764, 6.178], [9.531, 3.148, 10.116], [0.376, 4.967, 12.317], [3.242, 7.995, 13.961], [0.023, 9.909, 11.44], [0.931, 8.815, 10.719], [8.571, 9.499, 9.131], [10.389, 3.931, 8.979], [4.821, 7.343, 10.899], [7.877, 1.063, 10.398], [6.958, 3.51, 10.745], [0.415, 7.272, 10.956], [9.828, 2.944, 17.549], [9.216, 4.729, 6.337], [3.746, 9.859, 6.803], [6.428, 7.874, 8.664], [5.076, 3.48, 6.175], [2.205, 9.547, 6.263], [0.645, 10.102, 6.107], [0.906, 2.618, 6.438], [0.977, 9.071, 9.074], [0.717, 1.18, 5.635], [3.845, 1.797, 13.222], [3.995, 2.358, 6.704], [5.842, 6.102, 6.742], [2.51, 2.918, 6.312], [4.596, 0.791, 9.086], [4.465, 0.918, 10.695], [0.59, 2.769, 8.057], [10.373, 3.712, 5.761], [2.415, 8.864, 11.412], [10.183, 8.895, 5.412], [7.819, 1.473, 14.723], [6.281, 1.027, 12.654], [2.634, 5.908, 11.334], [9.433, 3.993, 21.439], [3.772, 8.086, 19.165], [5.098, 8.866, 14.745], [1.693, 2.973, 13.683], [0.684, -0.142, 21.732], [5.933, 7.766, 22.829], [2.429, 2.519, 22.831], [5.933, 9.24, 21.44], [0.626, 7.009, 15.337], [9.437, 1.638, 19.181], [5.933, 1.267, 21.246], [9.465, 0.244, 17.68], [5.448, 2.957, 18.0], [4.181, 1.223, 23.204], [0.683, 1.228, 23.204], [4.175, 0.481, 19.306], [6.163, 1.428, 19.165], [9.433, 2.521, 22.832], [2.434, 9.243, 21.446], [9.391, 6.6, 19.214], [5.93, 2.518, 22.831], [9.558, 8.414, 16.852], [0.683, 6.476, 23.205], [9.436, 7.77, 22.833], [4.088, 4.406, 17.464], [2.433, 1.27, 21.246], [7.961, 7.925, 18.911], [4.183, -0.144, 21.731], [4.181, 5.104, 21.725], [7.747, 9.51, 17.674], [5.936, 6.516, 21.242], [3.826, 2.837, 15.818], [7.679, 1.223, 23.202], [9.275, 2.677, 15.726], [2.643, 3.182, 18.195], [0.602, 9.481, 17.849], [7.684, 6.473, 23.198], [0.682, 5.109, 21.728], [2.616, 6.777, 15.614], [0.679, 3.67, 23.258], [0.745, 0.048, 19.586], [4.32, 5.318, 15.54], [2.376, 5.684, 17.366], [4.182, 3.664, 23.252], [2.268, 1.519, 19.163], [0.692, 5.41, 19.642], [9.439, 1.272, 21.248], [2.434, 7.768, 22.831], [6.46, 7.516, 13.911], [7.468, 3.681, 16.197], [10.064, 4.172, 14.726], [7.705, 0.08, 19.622], [7.681, 3.665, 23.254], [7.778, 5.408, 19.607], [9.435, 9.242, 21.444], [0.124, 1.284, 15.12], [6.17, 3.335, 13.972], [5.932, 3.99, 21.439], [2.326, 6.731, 19.144], [7.732, 2.664, 19.336], [4.184, 6.471, 23.198], [2.432, 6.52, 21.244], [9.444, 6.522, 21.245], [2.16, 8.364, 17.063], [7.682, 5.105, 21.727], [0.636, 2.578, 19.635], [2.43, 3.992, 21.443], [7.683, -0.146, 21.731], [4.185, 8.913, 23.256], [7.682, 8.914, 23.257], [0.685, 8.918, 23.261], [3.928, 9.424, 17.65], [0.821, 4.05, 18.257], [10.096, 0.083, 13.356], [5.994, 5.588, 17.423], [7.263, 4.167, 18.144], [4.487, 0.018, 15.742], [5.807, 1.981, 15.971], [1.775, 10.161, 13.696], [6.464, 5.39, 15.265], [4.056, 5.41, 19.427], [5.878, 7.004, 19.073], [3.777, 3.919, 13.88], [2.336, 1.34, 15.073], [2.171, 0.385, 17.409], [6.751, 0.789, 17.368], [7.072, 9.113, 15.657], [0.573, 7.911, 19.118], [4.415, 7.86, 16.22], [5.836, 8.986, 18.087], [9.734, 5.81, 17.356]]}, "run_times": ["melt and quench of 2 cells with the learned potential PET-MAD, 64 runs (163 atoms): 2,110 to 5,695 s each on 4 vCPUs (AMD EPYC, Intel Xeon).", "r²SCAN relaxation in VASP, 128 runs (163 atoms): 940 to 15,876 s each on 16 vCPUs (AMD EPYC, Intel Xeon).", "HSE06 single point in VASP, 4 runs (163 atoms): 1,570 to 2,206 s each on 16 vCPUs (AMD EPYC)."]}